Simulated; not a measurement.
{"formula": "KBiP4O12", "space_group": "P2_1/c", "property": "effective masses", "method": {"name": "r²SCAN without spin–orbit coupling or phonons, as the bare bands' conductivity masses, averaged over each edge's carriers at 300 K", "program": "The DFT code and BoltzTraP2 26.3.1"}, "notes": ["A carrier's mass is the harmonic mean over directions.", "The distance to the next band is the least at one k-point, among the states within 0.1 eV of the edge.", "Spin–orbit coupling on its heavy atoms can change the masses markedly.", "Values are capped at 50 mₑ. A heavier mass is only rough, and the interpolation's noise can make it far too light.", "Coordinates of k are in the reciprocal axes of the conventional cell.", "The remaining notes are on the crystal's structure and ground state.", "With spin–orbit coupling a gap in r²SCAN is usually too narrow, so it needn't be nearer the real one than the gap without."], "caution": "Some of these results are doubtful; see the notes after them.", "structure": {"cell": {"a": 10.49, "b": 9.05, "c": 12.838, "beta": 126.09}, "sites": [["K", "4e", 0.2541, 0.0752, 0.0465], ["Bi", "4e", 0.3154, 0.7255, 0.8147], ["P", "4e", 0.017, 0.022, 0.2644], ["P", "4e", 0.1957, 0.6047, 0.0167], ["P", "4e", 0.3165, 0.1703, 0.3559], ["P", "4e", 0.3834, 0.0955, 0.7395], ["O", "4e", 0.0348, 0.5471, 0.8876], ["O", "4e", 0.0576, 0.5888, 0.7018], ["O", "4e", 0.1429, 0.5894, 0.3193], ["O", "4e", 0.147, 0.1512, 0.3281], ["O", "4e", 0.1567, 0.7103, 0.0832], ["O", "4e", 0.257, 0.0497, 0.5928], ["O", "4e", 0.271, 0.2051, 0.7505], ["O", "4e", 0.3052, 0.6506, 0.9848], ["O", "4e", 0.3618, 0.0351, 0.3182], ["O", "4e", 0.4202, 0.2352, 0.4875], ["O", "4e", 0.4303, 0.5339, 0.3269], ["O", "4e", 0.4892, 0.6853, 0.7474]], "relaxed_in": "r²SCAN", "starting_structure": "a measured one from the Crystallography Open Database"}, "values": {"electron_mass_mₑ": 2.9, "electron_masses_by_direction_mₑ": {"at 17° from the normal to the bc plane": 2.2, "along b": 2.7, "at 17° from c": 4.9}, "electron_density_of_states_mass_mₑ": 5.3, "effective_density_of_conduction_states_at_300_K_per_cm3": 3e+20, "conduction_bottom_at": "near k = (0.53, 0.42, −0.12)", "distance_to_the_next_conduction_band_eV": 0.0, "hole_mass_mₑ": 3.8, "hole_masses_by_direction_mₑ": {"at 3° from a": 2.5, "along b": 2.7, "at 3° from the normal to the ab plane": "over 50"}, "hole_density_of_states_mass_mₑ": 5.2, "effective_density_of_valence_states_at_300_K_per_cm3": 3e+20, "valence_top_at": "Γ", "distance_to_the_next_valence_band_eV": 0.0}, "ground_state": {"method": "r²SCAN", "program": "dft", "energy_above_hull_meV_per_atom": 0, "magnetic_order": "none"}, "notes_on_the_results": {"notes": ["Holes, whose edge lies at Γ: 2.51 mₑ at 3° from a, 2.67 along b and 65 at 3° from the normal to the ab plane, with a harmonic mean of 3.80. Their density-of-states mass, with all bands and valleys, is 5.24 mₑ. At the edge's own wavevector, the next band lies 0.02 eV lower. Among the states within 0.1 eV of the edge, that vertical distance falls to zero.", "The remaining notes are on the crystal's structure and ground state.", "The ground state's band edges weren't searched for again with spin–orbit coupling, so its gap with that may be too wide.", "Without spin–orbit coupling, a wide gap in r²SCAN of an oxide of Bi is typically within about 10% of the measured edge of absorption."], "on_the_method": {"known_error": "We have no test on bands as narrow as its holes', whose masses depend strongly on the functional, and whose real carriers often hop as small polarons."}}, "run_times": {"this_property": ["r²SCAN single point with band energies, 7 runs (72 atoms, 12 k-points): from 10 s (bands at 2 k-points) to 4.0 min (bands at 320 k-points) on 16 vCPUs, summing to 12 min.", "BoltzTraP2, band interpolation and Boltzmann transport (72 atoms, 14 bands, 407 irreducible k-points): 14 s on 4 vCPUs (AMD EPYC).", "Together these used 3.3 vCPU-hours."]}}